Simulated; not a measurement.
{"formula": "MnFeIr4Ga2", "space_group": "P4/mmm", "property": "magnetic moments under pressure", "method": {"name": "r²SCAN, from cells of slightly less and more volume with the shape and atoms relaxed, at 0 K", "program": "dft", "known_error": "In our tests of r²SCAN on three strongly magnetic metals, the net moment's fall with pressure was within 12% of the measured one in two of them, but three times too small in YFe₂, and in 29 crystals whose d ln m/d ln V was 1 or more, another meta-GGA found no magnetic order in half, and typically differed by a factor of two in the rest."}, "notes": ["The values leave out spin–orbit coupling.", "The remaining notes are on the crystal's structure and ground state.", "r²SCAN can give a metal moments that are too large, or that the real one lacks, and can choose the wrong order."], "values": {"log_moment_slope_with_log_volume": 0.2, "hydrostatic_bulk_modulus_GPa": 247}, "structure": {"cell": {"a": 4.271, "c": 6.044}, "sites": [["Mn", "1a", 0, 0, 0], ["Fe", "1d", 0.5, 0.5, 0.5], ["Ir", "4i", 0, 0.5, 0.254], ["Ga", "1b", 0, 0, 0.5], ["Ga", "1c", 0.5, 0.5, 0]], "relaxed_in": "r²SCAN", "starting_structure": "a calculated one from the Open Quantum Materials Database"}, "ground_state": {"method": "r²SCAN", "program": "dft", "energy_above_hull_meV_per_atom": 0, "magnetic_order": "ferromagnetic"}, "notes_on_the_results": {"notes": ["With 2% less and more volume (steps of 0.02 in ln V), and the shape and atoms relaxed, in the same magnetic order, the pressure changes by +5.19 and −4.70 GPa, which is a bulk modulus of 247 GPa. Each 1% of volume changes a by 0.32% and c by 0.35%.", "The integral of the spin density's size, which is 1.20 μB per atom, changes by −0.40% when squeezed and by +0.41% when stretched, so d ln m/d ln V is 0.20. The net moment changes by −0.008 and +0.009 μB per formula unit."]}, "run_times": {"this_property": ["r²SCAN relaxation in a fixed cell, 5 runs (8 atoms, 768 k-points, spin-polarised): from 10 s (1 step) to 25 s (3 steps) on 16 vCPUs, summing to 71 s."]}}